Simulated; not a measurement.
{"formula": "Ca2Pt2Ga3Ge", "space_group": "Cm", "property": "electric field gradients and quadrupole couplings", "method": {"name": "r²SCAN", "program": "dft", "known_error": "These runs use's own PAW data, which differ from the ground state's."}, "notes": ["The gradients are for atoms at rest. Vzz is the tensor's principal value of largest size. A coupling is the size of eQVzz/h, for the isotope's tabulated quadrupole moment Q (Stone, IAEA, INDC(NDS)-0833, 2021). A site's number counts its element's sites in the structure's order.", "Spin–orbit coupling is left out, which can move the gradients at and beside Pt. In our tests it moved some heavy elements' by next to nothing, and Bi's in Bi₂Se₃ by over half."], "caution": "Some of these results are doubtful; see the notes after them.", "structure": {"cell": {"a": 10.324, "b": 4.287, "c": 6.817, "beta": 90.79}, "sites": [["Ca", "2a", 0, 0, 0], ["Ca", "2a", 0.1514, 0, 0.5007], ["Pt", "2a", 0.2833, 0, 0.997], ["Pt", "2a", 0.8674, 0, 0.508], ["Ga", "2a", 0.4339, 0, 0.3064], ["Ga", "2a", 0.7184, 0, 0.1988], ["Ga", "2a", 0.7122, 0, 0.8075], ["Ge", "2a", 0.4392, 0, 0.6973]], "relaxed_in": "r²SCAN", "starting_structure": "a calculated one from the Open Quantum Materials Database"}, "values": {"sites": {"Ca1": {"Vzz_1e21_V_per_m2": -2.83, "asymmetry": 0.86, "isotope": "43Ca", "quadrupole_coupling_size_MHz": 2.79, "highest_NQR_line_MHz": 0.551}, "Ca2": {"Vzz_1e21_V_per_m2": 2.79, "asymmetry": 0.75, "isotope": "43Ca", "quadrupole_coupling_size_MHz": 2.75, "highest_NQR_line_MHz": 0.554}, "Pt1": {"Vzz_1e21_V_per_m2": -7.9, "asymmetry": 0.19, "Vzz_axis": "along b"}, "Pt2": {"Vzz_1e21_V_per_m2": -12.3, "asymmetry": 0.58, "Vzz_axis": "along b"}, "Ga1": {"Vzz_1e21_V_per_m2": 4.81, "asymmetry": 0.05, "isotope": "69Ga", "quadrupole_coupling_size_MHz": 19.9, "highest_NQR_line_MHz": 9.95}, "Ga2": {"Vzz_1e21_V_per_m2": 5.27, "asymmetry": 0.51, "isotope": "69Ga", "quadrupole_coupling_size_MHz": 21.8, "highest_NQR_line_MHz": 11.4}, "Ga3": {"Vzz_1e21_V_per_m2": 6.55, "asymmetry": 0.09, "isotope": "69Ga", "quadrupole_coupling_size_MHz": 27.1, "highest_NQR_line_MHz": 13.6}, "Ge": {"Vzz_1e21_V_per_m2": 6.98, "asymmetry": 0.39, "isotope": "73Ge", "quadrupole_coupling_size_MHz": 33.1, "highest_NQR_line_MHz": 5.44}}}, "ground_state": {"method": "r²SCAN", "program": "dft", "energy_above_hull_meV_per_atom": 21, "magnetic_order": "none"}, "notes_on_the_results": {"notes": ["By Löwdin's projections in the DFT code, Pt1's d orbitals hold 9.00 electrons, and dxy + dx²−y² − (dxz + dyz)/2 − dz² is −0.02, with z along the axis of Vzz; Pt2's d orbitals hold 8.98 electrons, and dxy + dx²−y² − (dxz + dyz)/2 − dz² is +0.01, with z along the axis of Vzz. These counts move charge from anions to cations, so they compare only between sites with like neighbours, and to about 0.03 electron. A positive imbalance makes Vzz more positive, but uneven p orbitals, which aren't counted, often outweigh it.", "The gradient at Pt1 and Pt2 is what is left of large parts that cancel.", "At Ca1, Ca2, Ga1, Ga2, Ga3 and Ge, a coarser mesh of k-points may change the gradient by up to a quarter, or by 0.04 × 10²¹ V/m² where it is small.", "We haven't compared a gradient at Pt1 and Pt2 with measurement, so the known error doesn't cover it.", "Where the asymmetry is near 1, Vzz's sign and axis say little."]}, "run_times": {"this_property": ["r²SCAN single point with electric field gradients (8 atoms, 2,560 k-points): 1.7 min on 16 vCPUs (Intel Xeon).", "r²SCAN single point with electric field gradients on a coarser k-mesh as a check (8 atoms, 1,344 k-points): 2.5 min on 4 vCPUs (Intel Xeon).", "r²SCAN single point (8 atoms, 576 k-points): 16 s on 16 vCPUs (AMD EPYC).", "Together these used 42 vCPU-minutes."]}}